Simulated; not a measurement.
{"formula": "BiZn2VO6", "space_group": "P-1", "property": "point defect", "of": {"defect": "interstitial H"}, "method": {"name": "HSE06 supercell at one k-point, with the atoms held where r²SCAN left them after a search in PBEsol, and corrected for its size", "program": "VASP 6.6.1, with our DFT code for the band gap and the permittivities, and pydefect 0.10.1 for the correction"}, "notes": ["Charges from +1 to −3 were calculated, in a supercell of 80 atoms whose images lie 10.5 Å apart. There, at one mean-value k-point, away from Γ, VASP relaxed 17 defect structures with PBEsol, and then, with r²SCAN, the best at each charge that the defect held. A relaxation stops, often at its first step in the second functional, once it is predicted to gain under 4 meV more in the first or 8 meV in the second, and that gain is counted. One that runs out of steps may have up to 50 meV left. The size correction (after Kumagai and Oba) uses a static permittivity of 12.7 to 18.4 by axis.", "Only its likeliest places were calculated, so a lower one may have been missed. Only the nearest neighbours are listed, so longer bonds may be left out.", "In such a compound of Bi and V, HSE06's gap may be too wide as well as too narrow, and the levels' depths err with it."], "caution": "Some of these results are doubtful; see the notes after them.", "values": {"host_band_gap_eV": 4.05, "stable_charges": null, "transition_levels": [{"charges": "+1/0", "above_valence_band_eV": 2.92, "below_conduction_band_eV": 1.12}]}, "structure": {"cell": {"a": 5.725, "b": 6.863, "c": 6.897, "alpha": 80.32, "beta": 79.11, "gamma": 80.56}, "sites": [["Bi", "2i", 0.2157, 0.2963, 0.2147], ["Zn", "2i", 0.2762, 0.9082, 0.5885], ["Zn", "2i", 0.2792, 0.3876, 0.6719], ["V", "2i", 0.2284, 0.8052, 0.1148], ["O", "2i", 0.009, 0.3131, 0.8941], ["O", "2i", 0.135, 0.6605, 0.6209], ["O", "2i", 0.1393, 0.9848, 0.279], ["O", "2i", 0.3373, 0.9058, 0.8823], ["O", "2i", 0.3581, 0.1904, 0.494], ["O", "2i", 0.4448, 0.6222, 0.1944]], "relaxed_in": "r²SCAN", "starting_structure": "a calculated one from the Materials Project"}, "ground_state": {"method": "r²SCAN", "program": "our DFT code", "energy_above_hull_meV_per_atom": 3, "magnetic_order": "none"}, "notes_on_the_results": {"notes": ["VASP then ran HSE06 on four of the defect's structures and on the perfect cell, with the atoms held. Those are the states that were stable in r²SCAN or might become so, and the hybrid hasn't tested any other charge. The valence-band top is the perfect cell's highest level, moved by r²SCAN's step from its k-point to the true top, and the gap of 4.0 eV is HSE06's by our DFT code. These values leave out spin–orbit coupling, which narrows the ground state's gap by 0.03 eV.", "The study in r²SCAN has these doubts. The closed shell at a charge of −1 came out unstable beside a stable open one, from whose structure it wasn't started. So a lower form or spin of it may have been missed, and its energy and levels aren't settled. A charge more negative than −1 would be unusual for this defect, and isn't counted. Its last electrons may be trapped on the host's atoms beside it. By this method an electron also traps itself in the perfect crystal, by 0.60 eV, so no more than the rest of its depth binds it to the defect. Whether a charge more negative than −1 is stable isn't known, since that turns on an energy that this method can't give. The hybrid ran only on its structures, so a level beside a charge of −1 and −2 isn't settled here either.", "As the Fermi level rises through the gap, the defect's charge seems to go from +1 to 0, then −2. (+1/0) lies 2.92 eV above the valence-band top and 1.12 eV below the conduction-band bottom. (0/−2) isn't settled, and came out 4.03 eV above the valence-band top and 0.02 eV below the conduction-band bottom. It takes more than one electron at once (negative U), and there the charge −1 lies 0.56 eV higher.", "Counting from the valence-band top, the study from r²SCAN's energies, in the same gap, has (+1/0) at 3.09 eV; (0/−2) unsettled at 3.64 eV. That study's energy at a charge of 0 isn't plain r²SCAN's, whose self-interaction tends to spread a carrier. The trapped electron's energy is taken from its orbital, as calculated in the same structure without that carrier. Not all of that study's levels are settled.", "At a charge of +1, it has 1 O at 1.01 Å. At a charge of 0, with one unpaired electron and 92% of the atoms' spin on one V, it has 1 O at 1.00 Å. At a charge of −2, with one unpaired electron and 88% of the atoms' spin on one V, it has 2 V at 1.74 Å.", "At a charge of −2, HSE06 leaves a force of 1.7 eV/Å, net of any in the perfect cell, on an atom, so that state might gain up to some tenths of an eV by relaxing. With self-interaction taken out, the study in r²SCAN traps an electron 0.96 eV from the conduction-band bottom, at a charge of 0. Methods can differ by half an eV or more on such a carrier, even on one structure.", "That near the conduction-band bottom, and at so high a charge, (0/−2) may not lie in the gap at all, given the error of the correction for the cell's size.", "The remaining notes are on the crystal's structure and ground state.", "Without spin–orbit coupling, a wide gap in r²SCAN of an oxide of Bi is typically within about 10% of the measured edge of absorption."], "on_the_method": {"known_error": "This sort of defect wasn't checked systematically, but donors' levels deeper than 0.1 eV were 0.3 eV from measured ones on average, and anion vacancies' 0.5 eV."}}, "run_times": {"this_property": ["Our DFT code, r²SCAN single point (20 atoms, 36 k-points): 10 s on 4 vCPUs (Intel Xeon Platinum 8488C).", "Our DFT code, HSE06 single point with band energies (20 atoms, 30 k-points, bands at 5 k-points): 3.4 min on 16 vCPUs (Intel Xeon).", "Our DFT code, r²SCAN single point with band energies (20 atoms, 80 k-points, bands at 4 k-points): 7 s on 16 vCPUs (Intel Xeon).", "Our DFT code, r²SCAN DFPT Γ-point phonons, permittivity and Born charges with their ground state (20 atoms, 36 k-points, further k-points of its own for the field's response): 37 s on 16 vCPUs (AMD EPYC).", "pydefect, finite-size charge corrections, 28 runs: 2 to 4 s each on 4 vCPUs, summing to 65 s.", "Its runs, timed or not, include those on the perfect crystal, and the semilocal search for the defect's structures."]}}